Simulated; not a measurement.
{"formula": "Li6FeO6", "space_group": "R-3", "property": "band gap", "method": {"name": "HSE06, without phonons or spin–orbit coupling", "program": "The DFT code, with its own PAW data", "known_error": "In our tests on 44 magnetic insulators of 3d metals, HSE06 missed the measured gap, mostly an edge of absorption, by 0.7 eV on average, and was usually too wide."}, "notes": ["HSE06 can hold up moments and open a false gap in a compound that is really a metal, as many with one d electron or a mixed valence are.", "The remaining notes are on the crystal's structure and ground state.", "r²SCAN+U can choose the wrong magnetic order, or give one to a crystal that really has none."], "caution": "The crystal's structure or ground state is in some doubt; see the notes after the results.", "values": {"band_gap_eV": 0.31, "gap_type": null, "least_direct_gap_eV": null, "sizes_of_the_largest_moments_within_atomic_spheres_μB": {"Fe": 2.75, "O": 0.44}}, "structure": {"cell": {"a": 7.679, "c": 6.686}, "sites": [["Li", "18f", 0.0464, 0.2637, 0.6791], ["Fe", "3a", 0, 0, 0], ["O", "18f", 0.0535, 0.2176, 0.1631]], "relaxed_in": "r²SCAN+U (U = 2.5 eV on Fe)", "starting_structure": "a calculated one from the Open Quantum Materials Database"}, "ground_state": {"method": "r²SCAN+U", "program": "dft", "energy_above_hull_meV_per_atom": 64, "band_gap_eV": 0.0, "magnetic_order": "ferromagnetic"}, "notes_on_the_results": {"notes": ["By itself the majority spin has a gap of 2.69 eV, and the minority spin one of 0.31.", "The band edges were sought over the whole zone, but the least direct gap wasn't.", "HSE06's state is the lowest that the DFT code found in a search among other orbitals, spin states and valences, in the ground state's cell and magnetic order.", "It lies 2.3 meV per atom below the state that HSE06 reaches without a search, which has no gap.", "Atoms of O whose moments are alike in size in r²SCAN+U, at about 0.16 μB, have from 0.02 to 0.44 μB in it.", "Its electrons have less symmetry than the structure, which wasn't relaxed in that state.", "A distortion would probably widen the gap.", "The search can miss a lower state, and doesn't try orders of the charges or orbitals that need a larger cell.", "The gap is from a k-mesh of 144 points, and changes by under 1% on one of 384.", "The remaining notes are on the crystal's structure and ground state.", "The Fe ions lie on a symmetry axis and, by a rough count from the net moment, may have their d level partly filled. Uniform strains that split it led to no clearly lower state, but no run started from a Jahn–Teller distortion that alternates from ion to ion. So r²SCAN+U could have missed a gap that needs such a distortion, or an order of the orbitals or charges.", "The ground state's Fermi level lies about 0.3 eV below a gap of about 1.3 eV, with 1 hole between them for every 13 atoms.", "The crystal comes out as a metal with its U, which suits insulators: a U favours moments, and an order of charges or orbitals that would open a gap can be missed."]}, "run_times": {"this_property": ["HSE06 single point (13 atoms, 144 k-points, spin-polarised): 37 s on 16 vCPUs (Intel Xeon).", "HSE06 search for a lower state of the electrons (13 atoms, 144 k-points, spin-polarised): 30 min on 16 vCPUs (Intel Xeon).", "HSE06 single point with a search for the band edges (13 atoms, 144 k-points, spin-polarised): 87 s on 16 vCPUs (Intel Xeon).", "HSE06 single point with a search for the band edges, on a denser k-mesh (13 atoms, 384 k-points, spin-polarised): 4.2 min on 16 vCPUs (Intel Xeon).", "Together these used 9.6 vCPU-hours."]}}